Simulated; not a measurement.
{"formula": "Sc6CSe3", "space_group": "P2_1/c", "property": "electric field gradients and quadrupole couplings", "method": {"name": "r²SCAN", "program": "dft", "known_error": "In our tests on 74 crystals, 83 quadrupole couplings of various elements lay typically 10% from the measured ones, and within 25% four times in five, though small ones can be far off."}, "notes": ["The gradients are for atoms at rest. Vzz is the tensor's principal value of largest size. A coupling is the size of eQVzz/h, for the isotope's tabulated quadrupole moment Q (Stone, IAEA, INDC(NDS)-0833, 2021). A site's number counts its element's sites in the structure's order."], "caution": "Some of these results are doubtful; see the notes after them.", "values": {"sites": {"Sc1": {"Vzz_1e21_V_per_m2": -4.45, "asymmetry": 0.2, "Vzz_axis": "towards a neighbouring C", "isotope": "45Sc", "quadrupole_coupling_size_MHz": 23.7, "highest_NQR_line_MHz": 5.06}, "Sc2": {"Vzz_1e21_V_per_m2": 5.78, "asymmetry": 0.83, "Vzz_axis": "at 89° to its shortest bond (to C)", "isotope": "45Sc", "quadrupole_coupling_size_MHz": 30.7, "highest_NQR_line_MHz": 6.1}, "Sc3": {"Vzz_1e21_V_per_m2": -4.66, "asymmetry": 0.9, "Vzz_axis": "towards a neighbouring C", "isotope": "45Sc", "quadrupole_coupling_size_MHz": 24.8, "highest_NQR_line_MHz": 4.85}, "C": {"Vzz_1e21_V_per_m2": -0.59, "asymmetry": 0.75}, "Se1": {"Vzz_1e21_V_per_m2": 6.7, "asymmetry": 0.72}, "Se2": {"Vzz_1e21_V_per_m2": 4.98, "asymmetry": 0.44}}}, "structure": {"cell": {"a": 6.116, "b": 6.981, "c": 10.715, "beta": 123.09}, "sites": [["Sc", "4e", 0.0736, 0.037, 0.2315], ["Sc", "4e", 0.2003, 0.7134, 0.0603], ["Sc", "4e", 0.3744, 0.1585, 0.0516], ["C", "2a", 0, 0, 0], ["Se", "2d", 0.5, 0, 0.5], ["Se", "4e", 0.3084, 0.1179, 0.7477]], "relaxed_in": "r²SCAN", "starting_structure": "a calculated one from the Alexandria database"}, "ground_state": {"method": "r²SCAN", "program": "dft", "energy_above_hull_meV_per_atom": 91, "magnetic_order": "none"}, "notes_on_the_results": {"notes": ["At C, Se1 and Se2, a coarser mesh of k-points may change the gradient by up to a quarter, or by 0.04 × 10²¹ V/m² where it is small.", "Where the asymmetry is near 1, Vzz's sign and axis say little."]}, "run_times": {"this_property": ["r²SCAN single point with electric field gradients, 2 runs (20 atoms): 36 s (240 k-points) and 45 s (528 k-points) on 16 vCPUs (Intel Xeon)."]}}